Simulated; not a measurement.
{"formula": "Rh2Ga9", "space_group": "Pc", "property": "electric field gradients and quadrupole couplings", "method": {"name": "r²SCAN", "program": "dft", "known_error": "In our tests on 74 crystals, 83 quadrupole couplings of various elements lay typically 10% from the measured ones, and within 25% four times in five, though small ones can be far off."}, "notes": ["The gradients are for atoms at rest. Vzz is the tensor's principal value of largest size. A coupling is the size of eQVzz/h, for the isotope's tabulated quadrupole moment Q (Stone, IAEA, INDC(NDS)-0833, 2021). A site's number counts its element's sites in the structure's order."], "caution": "Some of these results are doubtful; see the notes after them.", "structure": {"cell": {"a": 6.428, "b": 6.39, "c": 8.739, "beta": 93.5}, "sites": [["Rh", "2a", 0, 0.114, 0], ["Rh", "2a", 0.4837, 0.3795, 0.3381], ["Ga", "2a", 0.1477, 0.4384, 0.1545], ["Ga", "2a", 0.1454, 0.2499, 0.4391], ["Ga", "2a", 0.3431, 0.2515, 0.8887], ["Ga", "2a", 0.3626, 0.0611, 0.1712], ["Ga", "2a", 0.5502, 0.3772, 0.6236], ["Ga", "2a", 0.6323, 0.03, 0.4658], ["Ga", "2a", 0.8046, 0.2221, 0.2296], ["Ga", "2a", 0.8216, 0.4321, 0.8977], ["Ga", "2a", 0.9774, 0.1664, 0.7049]], "relaxed_in": "r²SCAN", "starting_structure": "a measured one from the Crystallography Open Database"}, "values": {"sites": {"Rh1": {"Vzz_1e21_V_per_m2": 2.08, "asymmetry": 0.4}, "Rh2": {"Vzz_1e21_V_per_m2": -1.21, "asymmetry": 0.81}, "Ga1": {"Vzz_1e21_V_per_m2": 6.65, "asymmetry": 0.36, "Vzz_axis": "at 82° to its shortest bond (to Rh)", "isotope": "69Ga", "quadrupole_coupling_size_MHz": 27.5, "highest_NQR_line_MHz": 14.0}, "Ga2": {"Vzz_1e21_V_per_m2": -8.78, "asymmetry": 0.31, "Vzz_axis": "at 19° to its shortest bond (to Rh)", "isotope": "69Ga", "quadrupole_coupling_size_MHz": 36.3, "highest_NQR_line_MHz": 18.4}, "Ga3": {"Vzz_1e21_V_per_m2": -6.44, "asymmetry": 0.83, "Vzz_axis": "at 20° to its shortest bond (to Rh)", "isotope": "69Ga", "quadrupole_coupling_size_MHz": 26.6, "highest_NQR_line_MHz": 14.8}, "Ga4": {"Vzz_1e21_V_per_m2": 3.27, "asymmetry": 0.86, "Vzz_axis": "at 84° to its shortest bond (to Rh)", "isotope": "69Ga", "quadrupole_coupling_size_MHz": 13.5, "highest_NQR_line_MHz": 7.54}, "Ga5": {"Vzz_1e21_V_per_m2": -12.6, "asymmetry": 0.59, "Vzz_axis": "at 16° to its shortest bond (to Rh)", "isotope": "69Ga", "quadrupole_coupling_size_MHz": 52.0, "highest_NQR_line_MHz": 27.4}, "Ga6": {"Vzz_1e21_V_per_m2": 8.66, "asymmetry": 0.23, "Vzz_axis": "at 85° to its shortest bond (to Rh)", "isotope": "69Ga", "quadrupole_coupling_size_MHz": 35.8, "highest_NQR_line_MHz": 18.1}, "Ga7": {"Vzz_1e21_V_per_m2": -11.3, "asymmetry": 0.5, "Vzz_axis": "at 14° to its shortest bond (to Rh)", "isotope": "69Ga", "quadrupole_coupling_size_MHz": 46.9, "highest_NQR_line_MHz": 24.4}, "Ga8": {"Vzz_1e21_V_per_m2": -12.6, "asymmetry": 0.35, "Vzz_axis": "at 13° to its shortest bond (to Rh)", "isotope": "69Ga", "quadrupole_coupling_size_MHz": 52.3, "highest_NQR_line_MHz": 26.7}, "Ga9": {"Vzz_1e21_V_per_m2": -8.34, "asymmetry": 0.59, "Vzz_axis": "at 14° to its shortest bond (to Rh)", "isotope": "69Ga", "quadrupole_coupling_size_MHz": 34.5, "highest_NQR_line_MHz": 18.2}}}, "ground_state": {"method": "r²SCAN", "program": "dft", "energy_above_hull_meV_per_atom": 5, "magnetic_order": "none"}, "notes_on_the_results": {"notes": ["By Löwdin's projections, Ga5's p orbital along the axis of Vzz holds 0.78 electrons, and the two across it 0.57 each on average; Ga7's p orbital along the axis of Vzz holds 0.78 electrons, and the two across it 0.60 each on average; Ga8's p orbital along the axis of Vzz holds 0.77 electrons, and the two across it 0.57 each on average. These counts move charge from anions to cations, so they compare only between sites with like neighbours, and to about 0.03 electron. In our tests such counts followed large changes of a gradient, but not always those of about 10%.", "At Rh1 and Rh2, a coarser mesh of k-points may change the gradient by up to a quarter, or by 0.04 × 10²¹ V/m² where it is small.", "Where the asymmetry is near 1, Vzz's sign and axis say little."]}, "run_times": {"this_property": ["r²SCAN single point with electric field gradients, 2 runs (22 atoms): 57 s (280 k-points) and 94 s (540 k-points) on 16 vCPUs (AMD EPYC).", "r²SCAN single point (22 atoms, 280 k-points): 85 s on 16 vCPUs (AMD EPYC).", "Together these used 63 vCPU-minutes."]}}